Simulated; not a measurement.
{"formula": "Sc8Ge3Te4Se", "space_group": "R-3m", "property": "orbital make-up of the electronic states", "method": {"name": "r²SCAN, with Löwdin's projections of the states", "program": "our DFT code", "known_error": "In our tests on 61 crystals, our DFT code and VASP agreed within 0.05 eV on a centre and 1 point on a share nine times in ten, but another choice of orbitals often changes a share by 10 to 60% of itself, and typically moves a centre by 0.1 eV, or by 0.3 for an early metal's d and 0.7 for a metal's p."}, "notes": ["Our DFT code projects the states on free atoms' orbitals, made orthogonal by Löwdin's method, and our own script averages over energy, so counts and shares are approximate.", "A shell's centre is the mean energy of the middle 80% of its filled states, over all its element's atoms, and its marks are the means around their 10% and 90% points. Its count includes its share of the bonds, so a formally empty shell has one too.", "Energies are from the Fermi level, and states are counted down to −17 eV. A shell may have gaps between its marks, so its centre is a mean and needn't be a level. Weight in a distant band can pull a mark far out, and the centre too.", "Densities of states are of both spins, and are converged to about 5%, except beside narrow peaks and in dips. Those at the Fermi level are averaged over about 0.1 eV, so beside a steep edge they take in its tail.", "The rest of the states lies in shells that aren't named, such as most elements' outer s, or in no orbital, as between the atoms. Most metals' empty p shells aren't projected on, so their neighbours' counts and shares take in part of that weight.", "The d shell of Sc is wide enough to take in part of the neighbours' states, so its weight in the filled states and at the Fermi level can be too high.", "These states are calculated without spin–orbit coupling, which would split Se 4p and Te 5p."], "values": {"filled_shells": {"Sc 3d": {"electrons_per_atom": 1.8, "centre_eV": -2.65, "lower_mark_eV": -7.0, "upper_mark_eV": -0.6}, "Ge 4s": {"electrons_per_atom": 1.5, "centre_eV": -8.64, "lower_mark_eV": -9.1, "upper_mark_eV": -7.2}, "Ge 4p": {"electrons_per_atom": 3.5, "centre_eV": -2.15, "lower_mark_eV": -4.2, "upper_mark_eV": -1.3}, "Te 5s": {"electrons_per_atom": 1.7, "centre_eV": -12.33, "lower_mark_eV": -12.9, "upper_mark_eV": -11.3}, "Te 5p": {"electrons_per_atom": 4.7, "centre_eV": -3.94, "lower_mark_eV": -5.4, "upper_mark_eV": -2.3}, "Se 4p": {"electrons_per_atom": 4.8, "centre_eV": -4.9, "lower_mark_eV": -5.7, "upper_mark_eV": -3.4}}, "states_at_the_fermi_level_per_eV_per_atom": 0.32, "mean_states_per_eV_per_atom_in_ranges_from_the_fermi_level": {"−1.5 to 0 eV": 0.25, "−0.3 to 0 eV": 0.24, "0 to 0.3 eV": 0.44, "0 to 1.5 eV": 0.82}, "shares_at_the_fermi_level_percent": {"Sc 3d": 86, "Te 5p": 4, "Ge 4p": 4, "Se 4p": 1, "the rest": 6}, "states_at_the_fermi_level_per_eV_per_atom_of_its_element": {"Sc 3d": 0.55, "Ge 4s": 0.002, "Ge 4p": 0.061, "Te 5s": 0.001, "Te 5p": 0.056, "Se 4p": 0.031}}, "structure": {"cell": {"a": 8.017, "c": 20.031}, "sites": [["Sc", "6c", 0, 0, 0.2393], ["Sc", "18h", 0.1622, 0.8378, 0.0943], ["Ge", "9d", 0.5, 0, 0.5], ["Te", "3a", 0, 0, 0], ["Te", "9e", 0.5, 0, 0], ["Se", "3b", 0, 0, 0.5]], "relaxed_in": "r²SCAN", "starting_structure": "a calculated one from the Alexandria database"}, "ground_state": {"method": "r²SCAN", "program": "our DFT code", "energy_above_hull_meV_per_atom": 0, "magnetic_order": "none"}, "notes_on_the_results": {"notes": ["Within 1.5 eV of the Fermi level the density of states, per eV and atom and averaged over about 0.1 eV, is highest (1.81) at the upper end of that range. Within 1.5 eV of the Fermi level it is lowest (0.089) at −0.65 eV."]}, "run_times": {"this_property": ["Our DFT code, r²SCAN single point with density of states (16 atoms, 6×6×6 k-mesh, 10×10×10 k-mesh for the density of states): 27 s on 16 vCPUs (AMD EPYC)."]}}